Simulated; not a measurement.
{"formula": "CuMnPtO6", "space_group": "C2/c", "property": "electric field gradients and quadrupole couplings", "method": {"name": "r²SCAN+U (U = 3 eV on Cu and 1.7 eV on Mn)", "program": "dft", "known_error": "In our tests on 74 crystals, none a known magnet or with a U, 83 quadrupole couplings lay typically 10% from the measured ones, but small ones can be far off, and in four salts with nearly degenerate d orbitals Fe's Mössbauer splittings were mostly 1.6 to 3 times too large."}, "notes": ["The gradients are for atoms at rest. Vzz is the tensor's principal value of largest size. A coupling is the size of eQVzz/h, for the isotope's tabulated quadrupole moment Q (Stone, IAEA, INDC(NDS)-0833, 2021). A site's number counts its element's sites in the structure's order.", "Spin–orbit coupling is left out, which can move the gradients at and beside Pt. In our tests it moved some heavy elements' by next to nothing, and Bi's in Bi₂Se₃ by over half.", "The gradients are those of the magnetic state, whose order, uneven filling of the orbitals or slight distortion can give a site a gradient or an asymmetry that the structure's symmetry forbids. Where it makes a site's atoms differ, the largest is given. An NQR line leaves out the hyperfine field of that order, which would split it.", "The remaining notes are on the crystal's structure and ground state.", "The magnetic orders were compared without spin–orbit coupling, which is strong on Pt, and can change which is lowest.", "r²SCAN+U can choose the wrong magnetic order, or give one to a crystal that really has none.", "With a U, an order of the d orbitals can distort a crystal far more than it really does."], "caution": "Some of these results are doubtful; see the notes after them.", "structure": {"cell": {"a": 4.927, "b": 8.73, "c": 8.549, "beta": 92.43}, "sites": [["Cu", "4a", 0, 0, 0], ["Mn", "4e", 0, 0.3428, 0.25], ["Pt", "4e", 0, 0.6745, 0.25], ["O", "8f", 0.159, 0.4986, 0.8716], ["O", "8f", 0.1754, 0.1877, 0.3709], ["O", "8f", 0.19, 0.1657, 0.8723]], "relaxed_in": "r²SCAN+U (U = 3 eV on Cu and 1.7 eV on Mn)", "starting_structure": "a calculated one from the Alexandria database"}, "values": {"sites": {"Cu": {"Vzz_1e21_V_per_m2": 15.0, "asymmetry": 0.93, "Vzz_axis": "towards a neighbouring O", "isotope": "63Cu", "quadrupole_coupling_size_MHz": 79.5, "highest_NQR_line_MHz": 45.1}, "Mn": {"Vzz_1e21_V_per_m2": 0.6, "asymmetry": 0.6, "isotope": "55Mn", "quadrupole_coupling_size_MHz": 4.81, "highest_NQR_line_MHz": 1.36}, "Pt": {"Vzz_1e21_V_per_m2": null}, "O1": {"Vzz_1e21_V_per_m2": -9.29, "asymmetry": 0.67, "isotope": "17O", "quadrupole_coupling_size_MHz": 5.75, "highest_NQR_line_MHz": 1.61}, "O2": {"Vzz_1e21_V_per_m2": 5.27, "asymmetry": 0.68, "isotope": "17O", "quadrupole_coupling_size_MHz": 3.26, "highest_NQR_line_MHz": 0.91}, "O3": {"Vzz_1e21_V_per_m2": -8.63, "asymmetry": 0.81, "isotope": "17O", "quadrupole_coupling_size_MHz": 5.34, "highest_NQR_line_MHz": 1.46}}}, "ground_state": {"method": "r²SCAN+U", "program": "dft", "energy_above_hull_meV_per_atom": 126, "magnetic_order": "ferrimagnetic", "kind_of_order_is_decided_in_this_method": false}, "notes_on_the_results": {"notes": ["In 10²¹ V/m², Vzz comes out as +6.6 (asymmetry 0.46) at Pt. That isn't given as a value, since it's what is left of large parts that cancel, on which our codes have disagreed.", "By Löwdin's projections, Cu's d orbitals hold 9.17 electrons, and dxy + dx²−y² − (dxz + dyz)/2 − dz² is +0.46, with z along the axis of Vzz. These counts move charge from anions to cations, so they compare only between sites with like neighbours, and to about 0.03 electron. A positive imbalance makes Vzz more positive, but uneven p orbitals, which aren't counted, often outweigh it.", "At Mn, O1, O2 and O3, a coarser mesh of k-points may change the gradient by up to a quarter, or by 0.04 × 10²¹ V/m² where it is small.", "Where the asymmetry is near 1, Vzz's sign and axis say little.", "The remaining notes are on the crystal's structure and ground state.", "The crystal's relaxation began in space group P-31c with 18 atoms in the primitive cell, and didn't keep that symmetry.", "The electrons with a U may settle in several states, and this is the lowest that a search found in this cell.", "The crystal comes out as a metal with its U, which suits insulators: a U favours moments, and an order of charges or orbitals that would open a gap can be missed."]}, "run_times": {"this_property": ["r²SCAN+U single point with electric field gradients, 2 runs (18 atoms, spin-polarised): 72 s (500 k-points) and 2.1 min (1,080 k-points) on 16 vCPUs (AMD EPYC).", "r²SCAN+U single point (18 atoms, 500 k-points, spin-polarised): 82 s on 16 vCPUs (AMD EPYC).", "Together these used 74 vCPU-minutes."]}}